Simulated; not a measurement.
{"formula": "ZnGa2Te4", "space_group": "I-4", "property": "surface energy and band edges", "of": {"face": "(1 0 1)", "terminations": ["Te, with Zn at 0.71 Å beneath it as cut", "Te, with Ga at 0.70 Å beneath it as cut"]}, "method": {"name": "r²SCAN+rVV10 on a slab", "program": "dft"}, "notes": ["The cut breaks 2.5 Ga–Te (2.63 Å) and 2.5 Zn–Te (2.65 Å) bonds per nm², for the two new faces together.", "The slab's two sides differ, so its energy and stress are their means, and any pair of numbers is in the order of the terminations.", "The slab is bare and stoichiometric. A learned potential (PET-OMat) chose its cut.", "The values leave out spin–orbit coupling.", "The remaining notes are on the crystal's structure and ground state.", "The gap in r²SCAN+rVV10 is typically 20 to 30% too narrow, by our tests.", "With spin–orbit coupling a gap in r²SCAN+rVV10 is usually too narrow, so it needn't be nearer the real one than the gap without."], "caution": "Some of these results are doubtful; see the notes after them.", "structure": {"cell": {"a": 5.971, "c": 11.811}, "sites": [["Zn", "2a", 0, 0, 0], ["Ga", "2b", 0, 0, 0.5], ["Ga", "2c", 0, 0.5, 0.25], ["Te", "8g", 0.2327, 0.2645, 0.6335]], "relaxed_in": "r²SCAN+rVV10", "starting_structure": "a calculated one from the Materials Project", "slab": {"atoms": 28, "thickness_A": 21.3, "surface_cell": {"a": 5.97, "b": 7.26, "gamma": 114.3}}}, "values": {"mean_surface_energy_J_per_m2": null, "ionisation_energy_eV": null, "electron_affinity_eV": null}, "ground_state": {"method": "r²SCAN+rVV10", "program": "dft", "energy_above_hull_meV_per_atom": 0, "magnetic_order": "none"}, "notes_on_the_results": {"notes": ["As cut, the slab has an electric field inside, from a polar cut or from charge that passes between its sides, and it wasn't relaxed. Another termination of this face needn't have one. Such a field tilts a slab's levels, and makes its energy depend on its thickness. So its figures are unreliable, and none is given as a value."], "on_the_method": {"known_error": "None applies, since it gives no value."}}, "run_times": {"this_property": ["The learned potential PET-OMat, first guess at the structure, which DFT may not use (7 atoms): 9 s on 4 vCPUs (AMD EPYC).", "The learned potential PET-OMat, screening and relaxations of candidate slabs, 5 runs (at most 128 atoms): from 45 s (1 face) to 3.5 min (14 faces) on 16 vCPUs, summing to 7.1 min.", "r²SCAN+rVV10 single point, 31 runs: from 8 s (14 atoms, 40 k-points) to 7.0 min (84 atoms, 32 k-points, cell with vacuum) on 16 vCPUs (AMD EPYC), summing to 38 min.", "r²SCAN+rVV10 single point, 4 runs: from 11 s (7 atoms, 54 k-points) to 18 s (14 atoms, 36 k-points) on 4 vCPUs (AMD EPYC), summing to 58 s.", "r²SCAN+rVV10 single point, 3 runs (7 atoms): from 8 s (64 k-points) to 1.7 min (1,024 k-points) on 4 vCPUs, summing to 2.0 min.", "r²SCAN+rVV10 single point (14 atoms, 36 k-points): 9 s on 16 vCPUs (Intel Xeon).", "r²SCAN+rVV10 relaxation in a fixed cell, 6 runs (cell with vacuum): from 32 s (28 atoms, 6 k-points, 5 steps) to 2.0 min (84 atoms, 4 k-points, 6 steps) on 16 vCPUs (AMD EPYC), summing to 7.8 min.", "r²SCAN+rVV10 single point with band energies, 3 runs (cell with vacuum): from 90 s (42 atoms, 8 k-points, bands at 18 k-points) to 2.9 min (84 atoms, 6 k-points, bands at 14 k-points) on 16 vCPUs (AMD EPYC), summing to 6.7 min.", "r²SCAN+rVV10 single point with band energies, 2 runs (7 atoms, bands at 1 k-point): 8 s (32 k-points) and 9 s (75 k-points) on 4 vCPUs (AMD EPYC).", "HSE06 single point with band energies (7 atoms, 75 k-points, bands at 4 k-points): 24 s on 16 vCPUs (AMD EPYC).", "HSE06 single point, 3 runs (cell with vacuum): from 1.7 min (28 atoms, 6 k-points) to 3.7 min (56 atoms, 4 k-points) on 16 vCPUs (AMD EPYC), summing to 9.0 min.", "Together these used 19 vCPU-hours.", "These runs were for 10 cuts of its faces together."]}}